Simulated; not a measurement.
{"formula": "Ag3ZnAl2", "space_group": "Imma", "property": "Bader charges", "method": {"name": "r²SCAN, with Bader's analysis of the density", "program": "our DFT code", "known_error": "In our tests on over 100 crystals, our DFT code's and VASP's mean charges of an element differed by 0.01 e in the median, and by about 0.3 e at most, in perchlorates, where our DFT code's match a calculation with all the electrons."}, "notes": ["Sites are numbered by element in the order of the structure's list, and are given only where an element's atoms differ by 0.05 e or more.", "A Bader charge is not an oxidation state: in a salt it's usually smaller, and in an alloy it also counts how the atoms share the space.", "Our own script averages the atoms' charges, and gives any maximum of the density on a bond between two like atoms of a non-metal or metalloid to those atoms.", "Electrons between the atoms, as in an electride, count as an atom's unless the density has a maximum there."], "structure": {"cell": {"a": 4.069, "b": 7.694, "c": 12.278}, "sites": [["Ag", "4a", 0, 0, 0], ["Ag", "8h", 0, 0.0022, 0.3335], ["Zn", "4e", 0, 0.25, 0.8309], ["Al", "4e", 0, 0.25, 0.1647], ["Al", "4e", 0, 0.25, 0.5045]], "relaxed_in": "r²SCAN", "starting_structure": "a calculated one from the Alexandria database"}, "values": {"mean_charges_e": {"Ag": -0.66, "Zn": 0.19, "Al": 0.9}, "charges_of_unlike_sites_e": {"Ag1": -0.72, "Ag2": -0.63}, "mean_basin_volumes_Å3": {"Ag": 19.4, "Zn": 14.0, "Al": 12.0}}, "ground_state": {"method": "r²SCAN", "program": "our DFT code", "energy_above_hull_meV_per_atom": 51, "magnetic_order": "none"}, "notes_on_the_results": {"notes": ["The remaining notes are on the crystal's structure and ground state.", "Another structure of this formula, one from Alexandria in space group Pmmn, lies 41 meV per atom below the crystal."]}, "run_times": {"this_property": ["Our DFT code, r²SCAN single point with Bader charges (12 atoms, 432 k-points): 46 s on 4 vCPUs (Intel Xeon)."]}}